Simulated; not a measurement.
{"material": "Hf₂Ga on diamond(110)", "family": "contacts to diamond", "design": {"semiconductor": "diamond", "face": "(110)", "contact": "Hf2Ga", "termination": null}, "name": "Hf₂Ga on diamond(110)", "semiconductor": "diamond", "semiconductor_face": "(110)", "contact": "Hf2Ga", "contact_structure": "relaxed from COD 1524524", "contact_space_group": "I4/mcm", "spin": "none, so any magnetic order is left out", "terminating_element": null, "segregated_element": null, "method": "Periodic cells of alternating semiconductor and contact, each with two interfaces and its own orientation of the contact, which takes the strain. The learned potential PET-MAD chose each cell's endings and arrangement. Our DFT code then relaxed all but the semiconductor's middle in r²SCAN (PAW, 480 eV). A barrier joins r²SCAN's Fermi level to the bulk's HSE06 band edges through the electrostatic potential in that middle, with spin–orbit coupling in the valence edge. It and the interface energy are means of the cell's two interfaces. The interface energy is against the bulk semiconductor and the strained contact, whose strain energy is the learned potential's, at the chemical potentials given, and against the pure element for any added atoms. A relaxation has settled once its forces are under 0.12 eV/Å and the next step promises under 0.03 eV, or once they are under 0.35 eV/Å and two steps have gained under 0.03 eV.", "check_against_measurements": {"summary": "This method failed its comparison with measurements on such contacts. Against published hole barriers of 38 contacts on bare or terminated diamond, it was 0.62 eV off (root mean square), and 0.31 eV too high on average. The difference between two contacts or terminations was 0.66 eV off, which ties with the 0.67 eV of predicting none. Compounds and interface energies are unchecked. That comparison came before terminated faces were made to keep their order, and a rerun of most of those cases was no better. The calculated gap is 5.30 eV, against a measured 5.47 (as quoted by Baumann and Nemanich, Journal of Applied Physics 83, 2072, 1998). So these values are this method's, and aren't known to be a real contact's.", "properties": {}}, "notes": ["every interface is clean and at 0 K; the search lets the outer 3 to 4 Å of each crystal mix, which for a reactive metal can take up most or all of the contact, as that may be only 11 Å thick", "the search is short and can miss the lowest arrangement, and the barriers have no image lowering or band bending", "the k-mesh is shifted to leave out the zone's centre, so states at a band's very edge aren't sampled; a negative barrier means that the Fermi level lies in the band, and its size is rough", "VASP supplied the band edges' small steps from the k-mesh to the true extrema, and the spin–orbit shift"], "electron_barrier_eV": 4.21, "hole_barrier_eV": 1.09, "hse06_band_gap_eV": 5.3, "interface_energy_J_per_m2": 2.87, "values_are": "means over the cells", "cells_without_a_result": 0, "barrier_standard_error_eV": 0.1, "barrier_standard_error_is": "from the 0.14 eV by which such a contact's cells usually scatter", "chemical_potentials_against_the_elements_eV": {"C": 0.0, "Hf": -0.35, "Ga": -0.7}, "cells": [{"contact_face": "(100)", "contact_strains_percent": [6.6, -4.4], "area_angstrom2": 35.9, "formula": "C116Ga6Hf16", "electron_barrier_eV": 4.14, "hole_barrier_eV": 1.16, "interface_energy_J_per_m2": 2.58, "rough_electron_barriers_at_the_semiconductors_upper_and_lower_faces_from_the_field_in_its_middle_eV": [4.22, 4.05], "k_mesh": [6, 4, 1], "largest_force_eV_per_angstrom": 0.325, "relaxation_settled": true, "thickest_mixed_layer_angstrom": 0.9, "contact_atoms": 22, "contact_atoms_over_3.6_angstrom_from_the_semiconductors": 10, "structure_from_the_learned_potential": {"lattice_angstrom": [[5.035, 0.0, 0.0], [0.0, 7.121, 0.0], [2.237, 0.372, 30.321]], "species": ["Ga", "Ga", "Hf", "Hf", "Hf", "Hf", "C", "C", "C", "C", "C", "C", "C", "C", "C", "C", "C", "C", "C", "C", "C", "C", "C", "C", "C", "C", "C", "C", "C", "C", "C", "C", "C", "C", "C", "C", "C", "C", "C", "C", "C", "C", "C", "C", "C", "C", "C", "C", "C", "C", "C", "C", "C", "C", "C", "C", "C", "C", "C", "C", "C", "C", "C", "C", "C", "C", "C", "C", "C", "C", "C", "C", "C", "C", "C", "C", "C", "C", "C", "C", "C", "C", "C", "C", "C", "C", "C", "C", "C", "C", "C", "C", "C", "C", "C", "C", "C", "C", "C", "C", "C", "C", "C", "C", "C", "C", "C", "C", "C", "C", "C", "C", "C", "C", "C", "C", "C", "C", "C", "C", "C", "Hf", "Hf", "C", "Hf", "Hf", "Ga", "Ga", "Hf", "Hf", "Hf", "Hf", "Ga", "Ga", "Hf", "Hf", "Hf", "Hf"], "cartesian_positions_angstrom": [[1.9, 2.224, -12.659], [4.416, 2.232, -12.594], [0.944, 6.977, -11.368], [2.845, 4.594, -11.364], [0.306, 3.487, -10.297], [3.485, 0.966, -10.301], [2.37, 2.818, -9.572], [1.417, 1.634, -9.57], [2.527, 6.172, -9.445], [1.259, 5.403, -9.45], [5.017, 6.256, -9.414], [3.806, 5.319, -9.406], [2.507, 3.559, -8.209], [1.276, 0.894, -8.203], [1.238, 4.45, -8.158], [2.544, 0.007, -8.161], [0.012, 0.015, -8.161], [3.778, 4.43, -8.152], [3.802, 0.86, -8.117], [5.024, 3.582, -8.117], [2.513, 2.664, -6.944], [3.774, 1.778, -6.932], [0.002, 2.662, -6.935], [1.264, 1.782, -6.935], [3.773, 5.348, -6.902], [1.263, 5.355, -6.896], [2.523, 6.223, -6.901], [0.011, 6.232, -6.903], [1.255, 0.889, -5.668], [2.513, 3.553, -5.671], [3.768, 4.45, -5.659], [1.252, 4.44, -5.655], [2.512, 0.009, -5.659], [-0.013, 3.555, -5.662], [3.776, 0.891, -5.654], [5.035, -0.003, -5.65], [1.259, 1.775, -4.406], [3.768, 5.34, -4.403], [0.002, 2.675, -4.406], [2.511, 6.238, -4.402], [3.778, 1.776, -4.4], [2.518, 2.67, -4.405], [5.031, 6.231, -4.394], [1.256, 5.339, -4.399], [0.0, 0.0, -3.147], [3.777, 4.451, -3.147], [0.0, 3.561, -3.147], [3.777, 0.89, -3.147], [2.518, 0.0, -3.147], [1.259, 4.451, -3.147], [2.518, 3.561, -3.147], [1.259, 0.89, -3.147], [1.259, 1.78, -1.888], [0.0, 6.231, -1.888], [1.259, 5.341, -1.888], [0.0, 2.67, -1.888], [3.777, 1.78, -1.888], [2.518, 6.231, -1.888], [3.777, 5.341, -1.888], [2.518, 2.67, -1.888], [2.518, 3.561, -0.629], [1.259, 0.89, -0.629], [2.518, 0.0, -0.629], [1.259, 4.451, -0.629], [0.0, 3.561, -0.629], [3.777, 0.89, -0.629], [0.0, 0.0, -0.629], [3.777, 4.451, -0.629], [3.777, 5.341, 0.629], [2.518, 2.67, 0.629], [3.777, 1.78, 0.629], [2.518, 6.231, 0.629], [1.259, 5.341, 0.629], [0.0, 2.67, 0.629], [1.259, 1.78, 0.629], [0.0, 6.231, 0.629], [0.0, 0.0, 1.888], [3.777, 4.451, 1.888], [0.0, 3.561, 1.888], [3.777, 0.89, 1.888], [2.518, 0.0, 1.888], [1.259, 4.451, 1.888], [2.518, 3.561, 1.888], [1.259, 0.89, 1.888], [1.259, 1.78, 3.147], [0.0, 6.231, 3.147], [1.259, 5.341, 3.147], [0.0, 2.67, 3.147], [3.777, 1.78, 3.147], [2.518, 6.231, 3.147], [3.777, 5.341, 3.147], [2.518, 2.67, 3.147], [-0.004, 3.546, 4.399], [3.774, 4.447, 4.397], [-0.001, -0.001, 4.402], [2.508, -0.002, 4.412], [2.517, 3.548, 4.406], [1.255, 4.443, 4.398], [3.772, 0.889, 4.391], [1.257, 0.895, 4.414], [3.77, 5.348, 5.638], [5.035, 6.216, 5.64], [1.258, 5.336, 5.652], [2.504, 6.224, 5.676], [3.782, 1.761, 5.662], [-0.001, 2.672, 5.682], [2.528, 2.655, 5.687], [1.25, 1.787, 5.692], [0.007, 3.605, 6.839], [3.77, 0.843, 6.865], [3.786, 4.429, 6.898], [5.014, 7.086, 6.899], [2.552, 3.55, 6.919], [1.316, 4.416, 6.928], [2.525, 0.025, 6.954], [1.185, 0.896, 6.988], [0.052, 6.182, 8.148], [3.863, 5.307, 8.161], [1.343, 5.389, 8.197], [2.627, 6.211, 8.271], [0.84, 1.569, 8.349], [2.946, 1.787, 8.736], [0.356, 3.578, 9.004], [2.814, 6.965, 9.709], [0.409, 0.206, 10.051], [2.81, 4.819, 10.2], [4.129, 2.575, 11.24], [1.614, 2.603, 11.301], [2.875, 0.089, 11.989], [0.343, 5.02, 12.238], [0.357, 1.424, 13.466], [2.885, 3.702, 13.524], [4.129, 6.163, 14.503], [1.624, 6.16, 14.503], [0.364, 3.69, 15.438], [2.869, 1.463, 15.468], [2.874, 5.056, 16.848], [0.362, 0.144, 16.858]]}, "structure_relaxed_in_r2scan": {"lattice_angstrom": [[5.035, 0.0, 0.0], [0.0, 7.121, 0.0], [2.255, 0.491, 30.452]], "species": ["Ga", "Ga", "Hf", "Hf", "Hf", "Hf", "C", "C", "C", "C", "C", "C", "C", "C", "C", "C", "C", "C", "C", "C", "C", "C", "C", "C", "C", "C", "C", "C", "C", "C", "C", "C", "C", "C", "C", "C", "C", "C", "C", "C", "C", "C", "C", "C", "C", "C", "C", "C", "C", "C", "C", "C", "C", "C", "C", "C", "C", "C", "C", "C", "C", "C", "C", "C", "C", "C", "C", "C", "C", "C", "C", "C", "C", "C", "C", "C", "C", "C", "C", "C", "C", "C", "C", "C", "C", "C", "C", "C", "C", "C", "C", "C", "C", "C", "C", "C", "C", "C", "C", "C", "C", "C", "C", "C", "C", "C", "C", "C", "C", "C", "C", "C", "C", "C", "C", "C", "C", "C", "C", "C", "C", "Hf", "Hf", "C", "Hf", "Hf", "Ga", "Ga", "Hf", "Hf", "Hf", "Hf", "Ga", "Ga", "Hf", "Hf", "Hf", "Hf"], "cartesian_positions_angstrom": [[1.888, 2.225, -12.706], [4.404, 2.221, -12.619], [0.918, 6.982, -11.405], [2.863, 4.583, -11.402], [0.32, 3.484, -10.296], [3.459, 0.962, -10.294], [2.378, 2.808, -9.553], [1.398, 1.639, -9.554], [2.523, 6.159, -9.448], [1.251, 5.409, -9.447], [5.008, 6.253, -9.417], [3.804, 5.316, -9.417], [2.501, 3.56, -8.21], [1.278, 0.888, -8.208], [1.234, 4.442, -8.164], [2.544, 0.004, -8.163], [0.007, 0.018, -8.162], [3.77, 4.434, -8.161], [3.799, 0.862, -8.115], [5.012, 3.587, -8.115], [2.517, 2.666, -6.945], [3.778, 1.785, -6.938], [0.002, 2.664, -6.936], [1.265, 1.785, -6.945], [3.774, 5.342, -6.904], [1.256, 5.353, -6.91], [2.521, 6.213, -6.909], [0.006, 6.228, -6.907], [1.265, 0.893, -5.675], [2.518, 3.555, -5.674], [3.778, 4.442, -5.658], [1.26, 4.44, -5.664], [2.522, 0.006, -5.663], [0.003, 3.552, -5.658], [3.781, 0.894, -5.663], [5.042, 0.004, -5.659], [1.262, 1.78, -4.41], [3.782, 5.34, -4.404], [0.0, 2.665, -4.402], [2.522, 6.229, -4.405], [3.775, 1.778, -4.406], [2.519, 2.669, -4.409], [5.042, 6.229, -4.403], [1.265, 5.34, -4.407], [0.0, 0.0, -3.147], [3.777, 4.451, -3.147], [0.0, 3.561, -3.147], [3.777, 0.89, -3.147], [2.518, 0.0, -3.147], [1.259, 4.451, -3.147], [2.518, 3.561, -3.147], [1.259, 0.89, -3.147], [1.259, 1.78, -1.888], [0.0, 6.231, -1.888], [1.259, 5.341, -1.888], [0.0, 2.67, -1.888], [3.777, 1.78, -1.888], [2.518, 6.231, -1.888], [3.777, 5.341, -1.888], [2.518, 2.67, -1.888], [2.518, 3.561, -0.629], [1.259, 0.89, -0.629], [2.518, 0.0, -0.629], [1.259, 4.451, -0.629], [0.0, 3.561, -0.629], [3.777, 0.89, -0.629], [0.0, 0.0, -0.629], [3.777, 4.451, -0.629], [3.777, 5.341, 0.629], [2.518, 2.67, 0.629], [3.777, 1.78, 0.629], [2.518, 6.231, 0.629], [1.259, 5.341, 0.629], [0.0, 2.67, 0.629], [1.259, 1.78, 0.629], [0.0, 6.231, 0.629], [0.0, 0.0, 1.888], [3.777, 4.451, 1.888], [0.0, 3.561, 1.888], [3.777, 0.89, 1.888], [2.518, 0.0, 1.888], [1.259, 4.451, 1.888], [2.518, 3.561, 1.888], [1.259, 0.89, 1.888], [1.259, 1.78, 3.147], [0.0, 6.231, 3.147], [1.259, 5.341, 3.147], [0.0, 2.67, 3.147], [3.777, 1.78, 3.147], [2.518, 6.231, 3.147], [3.777, 5.341, 3.147], [2.518, 2.67, 3.147], [0.005, 3.559, 4.401], [3.778, 4.447, 4.405], [0.0, 0.003, 4.401], [2.508, 0.01, 4.411], [2.521, 3.559, 4.404], [1.264, 4.444, 4.408], [3.775, 0.891, 4.402], [1.253, 0.898, 4.42], [3.778, 5.352, 5.647], [5.035, 6.224, 5.654], [1.265, 5.357, 5.647], [2.517, 6.233, 5.678], [3.774, 1.781, 5.663], [0.002, 2.674, 5.678], [2.517, 2.666, 5.686], [1.251, 1.792, 5.692], [0.008, 3.604, 6.85], [3.778, 0.878, 6.882], [3.786, 4.442, 6.925], [5.015, 7.108, 6.896], [2.543, 3.573, 6.912], [1.315, 4.436, 6.934], [2.533, 0.038, 6.942], [1.188, 0.9, 6.982], [0.058, 6.222, 8.158], [3.865, 5.34, 8.16], [1.343, 5.424, 8.174], [2.62, 6.237, 8.253], [0.868, 1.639, 8.299], [3.006, 1.891, 8.736], [0.39, 3.645, 9.04], [2.762, 7.075, 9.678], [0.384, 0.276, 10.089], [2.826, 4.926, 10.248], [4.143, 2.656, 11.29], [1.62, 2.684, 11.351], [2.899, 0.167, 12.032], [0.343, 5.112, 12.299], [0.345, 1.511, 13.538], [2.909, 3.794, 13.571], [4.131, 6.262, 14.547], [1.63, 6.256, 14.549], [0.404, 3.802, 15.491], [2.853, 1.552, 15.528], [2.88, 5.203, 16.918], [0.365, 0.224, 16.907]]}}, {"contact_face": "(310)", "contact_strains_percent": [1.1, -4.4], "area_angstrom2": 53.8, "formula": "C158Ga12Hf24", "electron_barrier_eV": 4.28, "hole_barrier_eV": 1.02, "interface_energy_J_per_m2": 3.16, "k_mesh": [6, 4, 1], "largest_force_eV_per_angstrom": 0.272, "relaxation_settled": true, "thickest_mixed_layer_angstrom": 0.0, "contact_atoms": 36, "contact_atoms_over_3.6_angstrom_from_the_semiconductors": 22, "structure_from_the_learned_potential": {"lattice_angstrom": [[-5.035, 0.0, 0.0], [-2.518, -10.682, 0.0], [1.257, -2.103, 29.514]], "species": ["Hf", "Hf", "Ga", "Ga", "Hf", "Hf", "Hf", "Hf", "Ga", "Ga", "Hf", "Hf", "C", "C", "C", "C", "C", "C", "C", "C", "C", "C", "C", "C", "C", "C", "C", "C", "C", "C", "C", "C", "C", "C", "C", "C", "C", "C", "C", "C", "C", "C", "C", "C", "C", "C", "C", "C", "C", "C", "C", "C", "C", "C", "C", "C", "C", "C", "C", "C", "C", "C", "C", "C", "C", "C", "C", "C", "C", "C", "C", "C", "C", "C", "C", "C", "C", "C", "C", "C", "C", "C", "C", "C", "C", "C", "C", "C", "C", "C", "C", "C", "C", "C", "C", "C", "C", "C", "C", "C", "C", "C", "C", "C", "C", "C", "C", "C", "C", "C", "C", "C", "C", "C", "C", "C", "C", "C", "C", "C", "C", "C", "C", "C", "C", "C", "C", "C", "C", "C", "C", "C", "C", "C", "C", "C", "C", "C", "C", "C", "C", "C", "C", "C", "C", "C", "C", "C", "C", "C", "C", "C", "C", "C", "C", "C", "C", "C", "C", "C", "C", "C", "C", "C", "C", "C", "C", "C", "C", "C", "Hf", "Hf", "Ga", "Ga", "Hf", "Hf", "Hf", "Hf", "Ga", "Ga", "Hf", "Hf", "Hf", "Hf", "Ga", "Ga", "Hf", "Hf", "Hf", "Hf", "Ga", "Ga", "Hf", "Hf"], "cartesian_positions_angstrom": [[-1.258, -4.079, -11.283], [-6.294, -7.747, -11.189], [-2.534, -10.235, -10.946], [-5.014, -10.234, -10.947], [-3.774, -2.106, -10.701], [-3.775, -5.734, -10.466], [-3.772, -8.319, -9.022], [-1.258, -1.157, -8.95], [-5.034, -3.713, -8.764], [-2.522, -3.716, -8.763], [-6.291, -6.63, -8.608], [-6.294, -10.322, -8.539], [-3.776, -5.968, -8.385], [-3.774, -5.364, -6.986], [-5.041, -8.04, -6.945], [-5.031, -0.916, -6.929], [-2.523, -0.912, -6.933], [-2.511, -8.036, -6.943], [-2.512, -4.485, -6.906], [-5.037, -4.484, -6.912], [-3.774, -8.863, -6.889], [-1.262, -1.761, -6.884], [-6.295, -8.863, -6.885], [-3.774, -1.695, -6.854], [-1.255, -5.323, -6.847], [-3.776, -2.703, -5.719], [-5.036, -3.561, -5.694], [-1.258, -2.683, -5.686], [-3.777, -6.246, -5.688], [-2.517, -3.559, -5.688], [-3.774, -9.798, -5.684], [-5.026, -7.115, -5.672], [-5.028, -10.66, -5.664], [-2.522, -7.109, -5.672], [-2.521, -10.663, -5.658], [-6.294, -9.791, -5.657], [-6.288, -6.244, -5.644], [-5.028, -4.442, -4.408], [-3.775, -1.777, -4.415], [-3.774, -5.339, -4.413], [-2.515, -0.885, -4.409], [-1.261, -1.783, -4.404], [-5.033, -8.014, -4.405], [-5.04, -0.893, -4.408], [-2.511, -4.447, -4.405], [-3.779, -8.902, -4.408], [-2.526, -8.015, -4.404], [-6.283, -5.341, -4.395], [-6.296, -8.899, -4.395], [0.0, 0.0, -3.147], [-1.259, -2.67, -3.147], [-2.518, -7.121, -3.147], [-3.777, -9.792, -3.147], [-2.518, 0.0, -3.147], [-3.777, -2.67, -3.147], [-5.036, -7.121, -3.147], [-6.294, -9.792, -3.147], [-5.036, -3.561, -3.147], [-6.294, -6.231, -3.147], [-2.518, -3.561, -3.147], [-3.777, -6.231, -3.147], [-6.294, -8.902, -1.888], [-5.036, -0.89, -1.888], [-1.259, -5.341, -1.888], [-2.518, -8.011, -1.888], [-3.777, -8.902, -1.888], [-2.518, -0.89, -1.888], [-3.777, -5.341, -1.888], [-5.036, -8.011, -1.888], [-3.777, -1.78, -1.888], [-5.036, -4.451, -1.888], [-1.259, -1.78, -1.888], [-2.518, -4.451, -1.888], [-5.036, -7.121, -0.629], [-6.294, -9.792, -0.629], [-5.036, -3.561, -0.629], [-6.294, -6.231, -0.629], [-2.518, -7.121, -0.629], [-3.777, -9.792, -0.629], [-2.518, -3.561, -0.629], [-3.777, -6.231, -0.629], [-2.518, 0.0, -0.629], [-3.777, -2.67, -0.629], [0.0, 0.0, -0.629], [-1.259, -2.67, -0.629], [-3.777, -5.341, 0.629], [-5.036, -8.011, 0.629], [-3.777, -1.78, 0.629], [-5.036, -4.451, 0.629], [-6.294, -5.341, 0.629], [-2.518, -8.011, 0.629], [-1.259, -1.78, 0.629], [-2.518, -4.451, 0.629], [-3.777, -8.902, 0.629], [-2.518, -0.89, 0.629], [-6.294, -8.902, 0.629], [-5.036, -0.89, 0.629], [-2.518, -3.561, 1.888], [-3.777, -6.231, 1.888], [-2.518, 0.0, 1.888], [-3.777, -2.67, 1.888], [-5.036, -3.561, 1.888], [-6.294, -6.231, 1.888], [0.0, 0.0, 1.888], [-1.259, -2.67, 1.888], [-2.518, -7.121, 1.888], [-3.777, -9.792, 1.888], [-5.036, -7.121, 1.888], [-6.294, -9.792, 1.888], [-1.259, -1.78, 3.147], [-2.518, -4.451, 3.147], [-3.777, -8.902, 3.147], [-2.518, -0.89, 3.147], [-3.777, -1.78, 3.147], [-5.036, -4.451, 3.147], [-6.294, -8.902, 3.147], [-5.036, -0.89, 3.147], [-1.259, -5.341, 3.147], [-2.518, -8.011, 3.147], [-3.777, -5.341, 3.147], [-5.036, -8.011, 3.147], [-5.035, -10.686, 4.404], [-2.519, -3.558, 4.399], [-3.777, -9.796, 4.395], [-6.291, -9.792, 4.402], [-6.297, -6.23, 4.408], [-2.514, -10.679, 4.395], [-1.258, -2.672, 4.404], [-2.519, -7.12, 4.408], [-3.779, -2.668, 4.406], [-5.034, -3.557, 4.406], [-3.782, -6.235, 4.405], [-5.042, -7.121, 4.407], [-2.524, -0.889, 5.658], [-2.518, -4.449, 5.652], [-5.034, -0.889, 5.655], [-1.259, -1.77, 5.666], [-2.517, -8.011, 5.664], [-3.773, -8.902, 5.658], [-6.295, -8.895, 5.661], [-3.779, -1.775, 5.667], [-6.294, -5.341, 5.668], [-5.038, -4.451, 5.676], [-5.035, -8.02, 5.672], [-3.779, -5.337, 5.666], [-2.521, -3.55, 6.897], [-2.521, 0.003, 6.909], [-6.3, -9.808, 6.911], [-3.777, -9.81, 6.913], [-3.784, -2.673, 6.935], [-1.256, -2.677, 6.929], [-5.037, -3.544, 6.951], [-2.521, -10.671, 6.932], [-3.782, -6.228, 6.949], [-2.519, -7.11, 6.946], [-6.289, -6.232, 6.945], [-5.035, -7.103, 6.975], [-2.518, -4.47, 8.099], [-5.037, -8.106, 8.112], [-2.518, -0.919, 8.135], [-2.522, -8.03, 8.14], [-5.039, -0.923, 8.136], [-3.77, -5.307, 8.167], [-1.269, -5.314, 8.168], [-6.295, -8.884, 8.184], [-3.782, -8.886, 8.188], [-1.27, -1.748, 8.197], [-3.766, -1.741, 8.199], [-5.039, -4.435, 8.244], [-5.041, -3.822, 9.643], [-5.039, -10.16, 9.803], [-2.521, -3.156, 9.86], [-3.779, -6.071, 10.03], [-6.293, -6.075, 10.03], [-2.522, -8.633, 10.204], [-5.038, -1.467, 10.278], [-5.033, -4.052, 11.724], [-5.036, -7.68, 11.959], [-3.76, -10.234, 12.204], [-6.316, -10.232, 12.203], [-2.523, -2.04, 12.441], [-2.519, -5.712, 12.549], [-2.52, -8.317, 13.939], [-5.038, -1.262, 14.087], [-1.262, -3.817, 14.287], [-3.774, -3.818, 14.29], [-5.037, -6.358, 14.562], [-5.037, -9.99, 14.741], [-2.519, -1.902, 16.036], [-2.518, -5.531, 16.209], [-3.78, -8.072, 16.485], [-6.291, -8.072, 16.485], [-2.521, -10.628, 16.68], [-5.038, -3.579, 16.84]]}, "structure_relaxed_in_r2scan": {"lattice_angstrom": [[-5.035, 0.0, 0.0], [-2.518, -10.682, 0.0], [1.262, -2.169, 29.526]], "species": ["Hf", "Hf", "Ga", "Ga", "Hf", "Hf", "Hf", "Hf", "Ga", "Ga", "Hf", "Hf", "C", "C", "C", "C", "C", "C", "C", "C", "C", "C", "C", "C", "C", "C", "C", "C", "C", "C", "C", "C", "C", "C", "C", "C", "C", "C", "C", "C", "C", "C", "C", "C", "C", "C", "C", "C", "C", "C", "C", "C", "C", "C", "C", "C", "C", "C", "C", "C", "C", "C", "C", "C", "C", "C", "C", "C", "C", "C", "C", "C", "C", "C", "C", "C", "C", "C", "C", "C", "C", "C", "C", "C", "C", "C", "C", "C", "C", "C", "C", "C", "C", "C", "C", "C", "C", "C", "C", "C", "C", "C", "C", "C", "C", "C", "C", "C", "C", "C", "C", "C", "C", "C", "C", "C", "C", "C", "C", "C", "C", "C", "C", "C", "C", "C", "C", "C", "C", "C", "C", "C", "C", "C", "C", "C", "C", "C", "C", "C", "C", "C", "C", "C", "C", "C", "C", "C", "C", "C", "C", "C", "C", "C", "C", "C", "C", "C", "C", "C", "C", "C", "C", "C", "C", "C", "C", "C", "C", "C", "Hf", "Hf", "Ga", "Ga", "Hf", "Hf", "Hf", "Hf", "Ga", "Ga", "Hf", "Hf", "Hf", "Hf", "Ga", "Ga", "Hf", "Hf", "Hf", "Hf", "Ga", "Ga", "Hf", "Hf"], "cartesian_positions_angstrom": [[-1.261, -4.026, -11.287], [-6.299, -7.693, -11.186], [-2.534, -10.203, -10.891], [-5.021, -10.199, -10.893], [-3.776, -2.082, -10.732], [-3.777, -5.684, -10.49], [-3.775, -8.201, -9.028], [-1.26, -1.172, -9.001], [-5.032, -3.703, -8.743], [-2.524, -3.704, -8.742], [-6.294, -6.563, -8.592], [-6.295, -10.369, -8.384], [-3.778, -5.968, -8.353], [-3.777, -5.352, -6.941], [-5.048, -8.011, -6.914], [-5.043, -0.939, -6.921], [-2.512, -0.94, -6.921], [-2.508, -8.01, -6.913], [-2.51, -4.492, -6.882], [-5.045, -4.49, -6.882], [-3.778, -8.851, -6.894], [-1.26, -1.775, -6.876], [-6.296, -8.83, -6.878], [-3.778, -1.71, -6.818], [-1.259, -5.31, -6.809], [-3.779, -2.698, -5.688], [-5.034, -3.565, -5.669], [-1.261, -2.697, -5.684], [-3.776, -6.242, -5.673], [-2.523, -3.565, -5.67], [-3.78, -9.791, -5.702], [-5.031, -7.102, -5.667], [-5.034, -10.658, -5.671], [-2.522, -7.103, -5.666], [-2.524, -10.656, -5.672], [-6.296, -9.788, -5.659], [-6.295, -6.236, -5.631], [-5.033, -4.453, -4.401], [-3.778, -1.768, -4.407], [-3.775, -5.339, -4.411], [-2.514, -0.891, -4.416], [-1.259, -1.786, -4.413], [-5.034, -8.012, -4.411], [-5.041, -0.89, -4.417], [-2.518, -4.452, -4.401], [-3.779, -8.897, -4.406], [-2.524, -8.012, -4.41], [-6.293, -5.338, -4.386], [-6.296, -8.893, -4.4], [0.0, 0.0, -3.147], [-1.259, -2.67, -3.147], [-2.518, -7.121, -3.147], [-3.777, -9.792, -3.147], [-2.518, 0.0, -3.147], [-3.777, -2.67, -3.147], [-5.036, -7.121, -3.147], [-6.294, -9.792, -3.147], [-5.036, -3.561, -3.147], [-6.294, -6.231, -3.147], [-2.518, -3.561, -3.147], [-3.777, -6.231, -3.147], [-6.294, -8.902, -1.888], [-5.036, -0.89, -1.888], [-1.259, -5.341, -1.888], [-2.518, -8.011, -1.888], [-3.777, -8.902, -1.888], [-2.518, -0.89, -1.888], [-3.777, -5.341, -1.888], [-5.036, -8.011, -1.888], [-3.777, -1.78, -1.888], [-5.036, -4.451, -1.888], [-1.259, -1.78, -1.888], [-2.518, -4.451, -1.888], [-5.036, -7.121, -0.629], [-6.294, -9.792, -0.629], [-5.036, -3.561, -0.629], [-6.294, -6.231, -0.629], [-2.518, -7.121, -0.629], [-3.777, -9.792, -0.629], [-2.518, -3.561, -0.629], [-3.777, -6.231, -0.629], [-2.518, 0.0, -0.629], [-3.777, -2.67, -0.629], [0.0, 0.0, -0.629], [-1.259, -2.67, -0.629], [-3.777, -5.341, 0.629], [-5.036, -8.011, 0.629], [-3.777, -1.78, 0.629], [-5.036, -4.451, 0.629], [-6.294, -5.341, 0.629], [-2.518, -8.011, 0.629], [-1.259, -1.78, 0.629], [-2.518, -4.451, 0.629], [-3.777, -8.902, 0.629], [-2.518, -0.89, 0.629], [-6.294, -8.902, 0.629], [-5.036, -0.89, 0.629], [-2.518, -3.561, 1.888], [-3.777, -6.231, 1.888], [-2.518, 0.0, 1.888], [-3.777, -2.67, 1.888], [-5.036, -3.561, 1.888], [-6.294, -6.231, 1.888], [0.0, 0.0, 1.888], [-1.259, -2.67, 1.888], [-2.518, -7.121, 1.888], [-3.777, -9.792, 1.888], [-5.036, -7.121, 1.888], [-6.294, -9.792, 1.888], [-1.259, -1.78, 3.147], [-2.518, -4.451, 3.147], [-3.777, -8.902, 3.147], [-2.518, -0.89, 3.147], [-3.777, -1.78, 3.147], [-5.036, -4.451, 3.147], [-6.294, -8.902, 3.147], [-5.036, -0.89, 3.147], [-1.259, -5.341, 3.147], [-2.518, -8.011, 3.147], [-3.777, -5.341, 3.147], [-5.036, -8.011, 3.147], [-5.037, -10.676, 4.404], [-2.518, -3.554, 4.394], [-3.776, -9.789, 4.411], [-6.296, -9.787, 4.412], [-6.292, -6.227, 4.41], [-2.518, -10.675, 4.41], [-1.259, -2.665, 4.408], [-2.516, -7.115, 4.403], [-3.777, -2.667, 4.407], [-5.036, -3.554, 4.404], [-3.778, -6.229, 4.409], [-5.035, -7.117, 4.407], [-2.519, -0.892, 5.657], [-2.518, -4.448, 5.638], [-5.036, -0.887, 5.667], [-1.256, -1.773, 5.672], [-2.519, -7.996, 5.67], [-3.772, -8.894, 5.678], [-6.3, -8.892, 5.678], [-3.781, -1.774, 5.669], [-6.291, -5.331, 5.662], [-5.034, -4.442, 5.668], [-5.035, -8.016, 5.667], [-3.779, -5.333, 5.66], [-2.519, -3.552, 6.886], [-2.519, -0.002, 6.92], [-6.298, -9.812, 6.93], [-3.777, -9.811, 6.932], [-3.782, -2.685, 6.923], [-1.255, -2.687, 6.924], [-5.035, -3.548, 6.935], [-2.52, -10.677, 6.965], [-3.782, -6.223, 6.929], [-2.52, -7.091, 6.945], [-6.292, -6.225, 6.927], [-5.036, -7.09, 6.95], [-2.519, -4.477, 8.066], [-5.038, -8.079, 8.079], [-2.52, -0.96, 8.137], [-2.519, -8.013, 8.136], [-5.038, -0.937, 8.155], [-3.768, -5.297, 8.141], [-1.271, -5.299, 8.14], [-6.304, -8.85, 8.182], [-3.772, -8.848, 8.183], [-1.271, -1.778, 8.172], [-3.768, -1.779, 8.173], [-5.038, -4.44, 8.202], [-5.036, -3.82, 9.612], [-5.035, -10.105, 9.647], [-2.52, -3.224, 9.851], [-3.781, -6.084, 10.003], [-6.289, -6.081, 10.002], [-2.517, -8.614, 10.261], [-5.038, -1.587, 10.289], [-5.036, -4.103, 11.75], [-5.036, -7.702, 11.993], [-3.76, -10.264, 12.152], [-6.31, -10.267, 12.155], [-2.514, -2.091, 12.444], [-2.516, -5.758, 12.547], [-2.518, -8.347, 13.921], [-5.035, -1.282, 14.089], [-1.261, -3.846, 14.304], [-3.772, -3.842, 14.302], [-5.035, -6.388, 14.566], [-5.034, -10.016, 14.736], [-2.517, -1.936, 16.05], [-2.516, -5.564, 16.22], [-3.779, -8.11, 16.483], [-6.29, -8.106, 16.481], [-2.516, -10.67, 16.698], [-5.033, -3.607, 16.866]]}}], "notes_on_the_results": {"notes": ["the chemical potentials given are in the middle of the range that the two crystals allow; the search could add or remove atoms at those, as if from a reservoir, and the interface energy includes what that gained; had the two crystals been their only source, with pure elements left over, the same cells would give about 3.0 J/m², or less if those elements reacted in turn"]}, "run_times": ["structure search with the learned potential PET-MAD, 3 runs (138 to 207 atoms): 492 to 715 s each on 16 vCPUs (Intel Xeon).", "r²SCAN relaxation in our DFT code, 2 runs (138 to 194 atoms): 258 to 756 s each on 16 vCPUs (AMD EPYC).", "r²SCAN single point in our DFT code (138 atoms): 310 s on 16 vCPUs (AMD EPYC).", "r²SCAN single point in our DFT code (194 atoms): 261 s on 16 vCPUs (Intel Xeon)."]}